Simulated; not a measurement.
{"formula": "C4H8Li2N8O10", "space_group": "P-1", "property": "Bader charges", "method": {"name": "r²SCAN+rVV10, with Bader's analysis of the density", "program": "our DFT code", "known_error": "In our tests on over 100 crystals, our DFT code's and VASP's mean charges of an element differed by 0.01 e in the median, and by about 0.3 e at most, in perchlorates, where our DFT code's match a calculation with all the electrons."}, "notes": ["Sites are numbered by element in the order of the structure's list, and are given only where an element's atoms differ by 0.05 e or more.", "A Bader charge is not an oxidation state: in a salt it's usually smaller, and in an alloy it also counts how the atoms share the space.", "Our own script averages the atoms' charges, and gives any maximum of the density on a bond between two like atoms of a non-metal or metalloid to those atoms.", "The remaining notes are on the crystal's structure and ground state.", "The gap in r²SCAN+rVV10 is typically 20 to 30% too narrow, by our tests."], "structure": {"cell": {"a": 3.38, "b": 7.111, "c": 12.326, "alpha": 81.39, "beta": 84.36, "gamma": 91.46}, "sites": [["Li", "2i", 0.0335, 0.0647, 0.2061], ["C", "2i", 0.0349, 0.4061, 0.5278], ["C", "2i", 0.0697, 0.6731, 0.3578], ["O", "2i", 0.0291, 0.1907, 0.0546], ["O", "2i", 0.2256, 0.1208, 0.5552], ["O", "2i", 0.2878, 0.824, 0.1504], ["O", "2i", 0.4687, 0.4458, 0.8796], ["O", "2i", 0.4784, 0.8055, 0.7502], ["N", "2i", 0.0501, 0.1507, 0.6567], ["N", "2i", 0.2122, 0.2767, 0.4776], ["N", "2i", 0.2582, 0.5693, 0.2864], ["N", "2i", 0.3565, 0.6541, 0.1846], ["H", "2i", 0.1367, 0.8475, -0.0012], ["H", "2i", 0.2071, 0.2897, 0.0114], ["H", "2i", 0.4436, 0.2322, 0.3212], ["H", "2i", 0.4477, 0.6841, 0.8003]], "relaxed_in": "r²SCAN+rVV10", "starting_structure": "a calculated one from the Materials Cloud three-dimensional crystals database, as copied in the data set Massive Atomic Diversity"}, "values": {"mean_charges_e": {"Li": 0.91, "C": 0.88, "O": -0.8, "N": -0.29, "H": 0.62}, "charges_of_unlike_sites_e": {"C1": 0.62, "C2": 1.14, "O1": -1.25, "O2": -0.33, "O3": -0.59, "O4": -0.56, "O5": -1.28, "N1": -0.59, "N2": -0.53, "N3": -0.65, "N4": 0.62}, "mean_basin_volumes_Å3": {"Li": 3.1, "C": 6.5, "O": 15.4, "N": 11.2, "H": 2.0}}, "ground_state": {"method": "r²SCAN+rVV10", "program": "our DFT code", "energy_above_hull_meV_per_atom": 493, "magnetic_order": "none"}, "run_times": {"this_property": ["Our DFT code, r²SCAN+rVV10 single point with Bader charges (32 atoms, 162 k-points): 28 s on 16 vCPUs (Intel Xeon)."]}}